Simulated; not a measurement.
{"formula": "Rb2Cu3NpF12", "space_group": "C2", "property": "orbital make-up of the electronic states", "method": {"name": "r²SCAN+U+rVV10 (U = 3 eV on Cu), with Löwdin's projections of the states", "program": "our DFT code", "known_error": "In our tests on eleven compounds of Cr to Ni, VASP's U, which acts on other orbitals than our DFT code's, gave the d states 1 to 9 points more of the valence edge, in one made the lowest empty state another band's, and moved the d states' centre up by up to 0.4 eV and the anion's p down by up to 0.6 in the five where those were compared, while another choice of orbitals often changes a share by 10 to 60% of itself."}, "notes": ["Our DFT code projects the states on free atoms' orbitals, made orthogonal by Löwdin's method, and our own script averages over energy, so counts and shares are approximate.", "A shell's centre is the mean energy of the middle 80% of its filled states, over all its element's atoms, and its marks are the means around their 10% and 90% points. Its count includes its share of the bonds, so a formally empty shell has one too.", "What a shell has below the lowest energy that is counted, as in the 2s bands of N, O and F, is left out, so its count can be short.", "Energies are from the valence-band top, and states are counted down to −12 eV, or −17 for Rb 4p. A shell may have gaps between its marks, so its centre is a mean and needn't be a level. Weight in a distant band can pull a mark far out, and the centre too.", "The U lowers the filled states of the shell that it acts on and raises the empty ones, so these figures depend on its size.", "In reality the 5f states of Np are much changed by spin–orbit coupling and by correlation, which are left out, so their figures are only a rough guide.", "The shares of the highest filled and the lowest empty state are means over any states that are degenerate with them. Those within 0.3 eV can differ, since a flatter band nearby can outweigh that state.", "The rest of the states lies in shells that aren't named, such as most elements' outer s, or in no orbital, as between the atoms. Most metals' empty p shells aren't projected on, so their neighbours' counts and shares take in part of that weight.", "The d shell of Np is wide enough to take in part of the neighbours' states, so its weight in the filled states can be too high.", "These states are calculated without spin–orbit coupling, which would split Rb 4p.", "The remaining notes are on the crystal's structure and ground state.", "A partly filled 5f shell has several states in r²SCAN, and a calculation can end in one that is up to 0.1 eV per atom above the lowest, with another gap and another ranking of the magnetic orders. An order of the 5f electrons can distort a crystal far more here than it really does: in our tests it strained a cubic one by 3.5%.", "The ground state's moments on neptunium are the spins alone, without the orbital moments that spin–orbit coupling brings. The real moments on neptunium, and their order, may be quite different, or they may vanish.", "r²SCAN puts the filled 5f levels of neptunium too high and the empty ones too low, so the real gap may be much wider than r²SCAN's, as it was by 1.5 to 2 eV in our tests of three dioxides.", "With spin–orbit coupling a gap in r²SCAN+U+rVV10 is usually too narrow, so it needn't be nearer the real one than the gap without.", "r²SCAN+U+rVV10 can choose the wrong magnetic order, or give one to a crystal that really has none."], "caution": "The crystal's structure or ground state is in some doubt; see the notes after the results.", "structure": {"cell": {"a": 12.266, "b": 7.12, "c": 7.573, "beta": 122.95}, "sites": [["Rb", "4c", 0.1088, 0, 0.3237], ["Cu", "2a", 0, 0.5291, 0], ["Cu", "4c", 0.2442, 0.2834, 0.9866], ["Np", "2b", 0, 0.5354, 0.5], ["F", "4c", 0.0728, 0.3394, 0.9171], ["F", "4c", 0.0966, 0.7255, 0.9828], ["F", "4c", 0.1146, 0.5691, 0.3575], ["F", "4c", 0.1247, 0.7805, 0.6602], ["F", "4c", 0.1355, 0.2967, 0.6293], ["F", "4c", 0.215, 0.0349, 0.0398]], "relaxed_in": "r²SCAN+U+rVV10 (U = 3 eV on Cu)", "starting_structure": "a calculated one from the Alexandria database"}, "values": {"filled_shells": {"Rb 4p": {"electrons_per_atom": 6.0, "centre_eV": -9.54, "lower_mark_eV": -9.6, "upper_mark_eV": -9.4}, "Cu 3d": {"electrons_per_atom": 9.1, "centre_eV": -4.11, "lower_mark_eV": -6.7, "upper_mark_eV": -2.2}, "Np 6d": {"electrons_per_atom": 1.1, "centre_eV": -4.99, "lower_mark_eV": -6.1, "upper_mark_eV": -3.8}, "Np 5f": {"electrons_per_atom": 3.7, "centre_eV": -0.87, "lower_mark_eV": -4.2, "upper_mark_eV": 0.0}, "F 2p": {"electrons_per_atom": 5.6, "centre_eV": -4.28, "lower_mark_eV": -6.3, "upper_mark_eV": -2.7}}, "shares_within_0.3_eV_of_the_valence_band_top_percent": {"Np 5f": 88, "F 2p": 10, "Cu 3d": 1, "the rest": 1}, "shares_within_0.3_eV_of_the_conduction_band_bottom_percent": {"Cu 3d": 80, "F 2p": 16, "Np 5f": 1, "the rest": 4}, "shares_of_the_highest_filled_state_percent": {"Np 5f": 88, "F 2p": 11, "the rest": 1}, "shares_of_the_lowest_empty_state_percent": {"Cu 3d": 82, "F 2p": 13, "the rest": 4}}, "ground_state": {"method": "r²SCAN+U+rVV10", "program": "our DFT code", "energy_above_hull_meV_per_atom": 68, "magnetic_order": "antiferromagnetic", "kind_of_order_is_decided_in_this_method": false}, "notes_on_the_results": {"notes": ["The highest energy at which Rb 4p holds most of the states is −9.39 eV, and the next band begins 1.30 eV above that.", "The remaining notes are on the crystal's structure and ground state.", "The crystal's relaxation began in space group R-3m with 18 atoms in the primitive cell, and didn't keep that symmetry.", "The magnetic order is undecided, since the lowest states are too close to rank with confidence.", "The electrons with a U may settle in several states, and this is the lowest that a search found in this cell.", "The ground state's band edges weren't searched for again with spin–orbit coupling, so its gap with that may be too wide."]}, "run_times": {"this_property": ["Our DFT code, r²SCAN+U+rVV10 single point with density of states (36 atoms, 48 k-points, 384-point k-mesh for the density of states, spin-polarised): 10 min on 16 vCPUs (Intel Xeon)."]}}